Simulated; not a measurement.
{"formula": "FePd5Ga2", "space_group": "Pbam", "property": "magnetic ground state among collinear orders", "method": {"name": "r²SCAN", "program": "dft", "known_error": "On metals of V to Ni other than oxides and halides in our tests, it told rightly whether a magnet has a net moment or is an antiferromagnet in 82 of 96, made strong magnets' net moments 14% too large on average, and gave moments to 13 of 22 that have no magnetic order. Its competing phases and elements may have used any of our builds. Put on one zero, their energies agreed within 0.13 meV per atom in nine of ten, but about one magnetic run in fifty ended in another state."}, "notes": ["The moments are spins alone, and a site's is that within a sphere whose radius is about 0.4 of its atom's shortest bond.", "A label such as Pd1 counts that element's sites, in the structure's order.", "Moments that are too large can reverse the polarisation's sign, as they do in iron.", "r²SCAN puts the magnetic metals Cr, Fe and Co too low in energy beside many of their compounds, so one that has been made can seem unstable, most of all where that element is among its competing phases.", "In our tests r²SCAN made most magnetic metals' net moments too large, a few by over half. A weak moment can be several times too large, and even a large one may not be real."], "caution": "Some of these results are doubtful; see the notes after them.", "values": {"magnetic_order": "ferromagnetic", "kind_of_order_is_decided_in_this_method": true, "net_moment_μB_per_formula_unit": 3.82, "magnetisation_T": 0.39, "site_moments_μB": {"Fe": 3.36, "Pd1": 0.1, "Pd2": 0.09, "Pd3": 0.15}, "spin_polarisation_at_fermi_level_percent": -54, "list_of_orders": [{"order": "parallel spins", "energy_meV_per_magnetic_atom": 0}, {"order": "spins opposed in none of the Fe–Fe pairs at 3.99 Å, none at 5.41 Å and half at 5.99 Å", "energy_meV_per_magnetic_atom": 13.8}, {"order": "spins opposed in none of the Fe–Fe pairs at 3.99 Å, half at 5.41 Å and 1/4 at 5.99 Å", "energy_meV_per_magnetic_atom": 16.5}, {"order": "spins opposed in none of the Fe–Fe pairs at 3.99 Å, all at 5.41 Å and half at 5.99 Å", "energy_meV_per_magnetic_atom": 23}, {"order": "spins opposed in all of the Fe–Fe pairs at 3.99 Å, all at 5.41 Å and half at 5.99 Å", "energy_meV_per_magnetic_atom": 59}]}, "structure": {"cell": {"a": 5.411, "b": 10.683, "c": 3.991}, "sites": [["Fe", "2a", 0, 0, 0], ["Pd", "2c", 0, 0.5, 0], ["Pd", "4g", 0.0773, 0.2362, 0], ["Pd", "4h", 0.2003, 0.8896, 0.5], ["Ga", "4h", 0.1836, 0.6376, 0.5]], "relaxed_in": "r²SCAN", "starting_structure": "a calculated one from the Alexandria database"}, "ground_state": {"method": "r²SCAN", "program": "dft", "energy_above_hull_meV_per_atom": 52}, "notes_on_the_results": {"notes": ["By their coarse meshes of k-points, the list's energies can be several meV off.", "The polarisation is averaged over about 0.1 eV, and is negative since it favours the minority spin.", "This is the lowest state found from ten collinear starts. The list's distances and energies, per Fe, are from rougher runs with fewer k-points, on the structure relaxed from parallel spins. With the two compared states relaxed and with the full k-points, the best other state lies 10.8 meV per Fe higher. The best other state turns over less often than the simplest orders do, as with two layers up and two down, or unevenly, as with one spin in four. Against parallel spins, the lowest of the simplest lies at +32 meV per Fe with the full k-points. The list leaves out further states, from +35 up."]}}